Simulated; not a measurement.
{"formula": "Hf3Ti", "space_group": "P6_3/mmc", "property": "plasma frequency and Fermi velocity", "method": {"name": "r²SCAN", "program": "The DFT code and BoltzTraP2 26.3.1", "known_error": "In our tests on 28 metals, its plasma frequencies missed the measured ones by 13% in the median and were mostly too high, most of all in the magnets Fe and FeSn, at 1.7 and 2.6 times the measured."}, "notes": ["BoltzTraP2 interpolated the bands from 270 irreducible k-points. The sums over the Fermi surface are at 300 K, without spin–orbit coupling. The plasma frequency is Drude's, unscreened. All electrons are taken to have one mean free path λ, which isn't calculated. Correlations that make electrons heavier are left out."], "structure": {"cell": {"a": 6.284, "c": 4.94}, "sites": [["Hf", "6h", 0.8301, 0.6602, 0.25], ["Ti", "2c", "1/3", "2/3", 0.25]], "relaxed_in": "r²SCAN", "starting_structure": "a calculated one from the Open Quantum Materials Database"}, "values": {"plasma_frequency_eV": 3.74, "rms_fermi_velocity_1e5_m_per_s": 4.04, "resistivity_times_mean_free_path_1e-16_ohm_m2": 14.7, "lowest_plasma_frequency_eV": 3.68, "highest_plasma_frequency_eV": 3.78, "resistivity_times_mean_free_path_along_best_axis_1e-16_ohm_m2": 13.8, "resistivity_times_mean_free_path_along_worst_axis_1e-16_ohm_m2": 15.2}, "ground_state": {"method": "r²SCAN", "program": "dft", "energy_above_hull_meV_per_atom": 32, "magnetic_order": "none"}, "notes_on_the_results": {"notes": ["The plasma frequency is 3.78 eV in the ab plane and 3.68 along c, with a root mean square of 3.74. On their own k-mesh, these sums have 0.69 states per eV and atom at the Fermi level.", "The resistivity times λ is 15.2 × 10⁻¹⁶ Ω m² in the ab plane and 13.8 along c, with a harmonic mean of 14.7."]}, "run_times": {"this_property": ["r²SCAN single point with band energies, 2 runs (8 atoms, 392 k-points): 23 s (bands at 60 k-points) and 31 s (bands at 112 k-points) on 4 vCPUs (AMD EPYC).", "r²SCAN single point with band energies, 3 runs (8 atoms, 392 k-points): from 15 s (bands at 270 k-points) to 19 s (bands at 320 k-points) on 16 vCPUs (AMD EPYC), summing to 52 s.", "BoltzTraP2, band interpolation and Boltzmann transport, 3 runs (8 atoms, 10 bands): from 4 s (60 irreducible k-points) to 5 s (270 irreducible k-points) on 4 vCPUs (AMD EPYC), summing to 13 s.", "Together these used 18 vCPU-minutes."]}}